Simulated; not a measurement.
{"formula": "Cs2PaI5Br", "space_group": "I4mm", "property": "magnetic ground state among collinear orders", "method": {"name": "r²SCAN+rVV10", "program": "dft", "known_error": "On compounds of Ce, Yb and the actinides in our tests, it told rightly whether a magnet has a net moment or is an antiferromagnet in 29 of 41, and gave moments to 30 of 43 that have no magnetic order. Its competing phases and elements may have used any of our builds. Put on one zero, their energies agreed within 0.13 meV per atom in nine of ten, but about one magnetic run in fifty ended in another state."}, "notes": ["The moments are spins alone, and a site's is that within a sphere whose radius is about 0.4 of its atom's shortest bond.", "The values with spin–orbit coupling rest on a further run, with no atom moved and the spins started along c. All the others leave it out.", "Few compounds of Pa have been made, so a missing competing phase is likelier than usual.", "A partly filled 5f shell has several states in r²SCAN, and a calculation can end in one that is up to 0.1 eV per atom above the lowest, with another gap and another ranking of the magnetic orders.", "The moments on protactinium are the spins alone, without the orbital moment, which opposes the spin and is usually as large or larger. The real moments on protactinium, and their order, may be quite different, or they may vanish.", "r²SCAN puts the filled 5f levels of protactinium too high and the empty ones too low, so the real gap may be much wider than r²SCAN's, as it was by 1.5 to 2 eV in our tests of three dioxides.", "With spin–orbit coupling a gap in r²SCAN+rVV10 is usually too narrow, so it needn't be nearer the real one than the gap without."], "caution": "Some of these results are doubtful; see the notes after them.", "structure": {"cell": {"a": 8.392, "c": 11.538}, "sites": [["Cs", "4b", 0, 0.5, 0], ["Pa", "2a", 0, 0, 0.2454], ["I", "2a", 0, 0, 0.5066], ["I", "8c", 0.2551, 0.2551, 0.2513], ["Br", "2a", 0, 0, 0.0049]], "relaxed_in": "r²SCAN+rVV10", "starting_structure": "a calculated one from the Alexandria database"}, "values": {"magnetic_order": "antiferromagnetic", "kind_of_order_is_decided_in_this_method": true, "net_moment_μB_per_formula_unit": 0.0, "site_moments_μB": {"Pa": [0.98, -0.98]}, "with_spin_orbit": {"sizes_of_spin_moments_μB": {"Pa": 0.91}}, "without_it_on_the_same_k_points": {"sizes_of_spin_moments_μB": {"Pa": 0.98}}, "list_of_orders": [{"order": "the ground state's order (spins opposed in half of the Pa–Pa pairs at 8.28 Å)", "energy_meV_per_magnetic_atom": -0.5}, {"order": "spins opposed in all of the Pa–Pa pairs at 8.28 Å", "energy_meV_per_magnetic_atom": -0.5}, {"order": "parallel spins", "energy_meV_per_magnetic_atom": 0}, {"order": "no moments", "energy_meV_per_magnetic_atom": 608}]}, "ground_state": {"method": "r²SCAN+rVV10", "program": "dft", "energy_above_hull_meV_per_atom": 3}, "notes_on_the_results": {"notes": ["By their coarse meshes of k-points, the list's energies can be several meV off.", "Spins are opposed in half of the Pa–Pa pairs at 8.28 Å and in all at 8.39 Å. The spins form alternating (110) layers, 5.9 Å apart. With its spins parallel, the net moment is 1.00 μB per formula unit, which counts the spin outside the spheres too. The spins lie 8.3 Å or more apart and hardly couple, so they would be paramagnetic at all but the lowest temperatures.", "This is the lowest state found from four collinear starts. The list's distances and energies, per Pa, are from rougher runs with fewer k-points, on the structure relaxed from parallel spins. With the full k-points, and relaxed only where that promised a gain, this state lies 0.5 meV per Pa below parallel spins. Relaxing this order promised next to no gain, so its structure is the one to which the parallel start relaxed. In the list, the state at +608 is a metal."]}}